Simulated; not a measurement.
{"formula": "CaSn2S5", "space_group": "Pmmn", "property": "large polarons", "method": {"name": "r²SCAN+rVV10, by Fröhlich's model and Feynman's solution of it, from the band masses, the Born charges and the vibrations at Γ, with the response to a field in r²SCAN", "program": "dft", "known_error": "In our tests on six simple semiconductors and halides, the electrons' coupling lay within 20% of the value that follows from measurements in five (listed by Devreese, arXiv:cond-mat/0004497) and was half of it in CuCl (whose measured phonon we took from memory), and holes, edges of d or f bands and compounds of Pb, Bi or Po weren't tested."}, "notes": ["Spin–orbit coupling is left out. Where an edge is made of the levels of Sn, other than s levels, it can change that carrier's mass severalfold, and the other values change with the mass.", "Masses are in electron masses, at the polar phonons' energy from each band edge, and α is the Fröhlich coupling. The model leaves out short-range forces, which can trap a carrier whatever its α.", "The remaining notes are on the crystal's structure and ground state.", "The gap in r²SCAN+rVV10 is typically 20 to 30% too narrow, by our tests."], "caution": "Some of these results are doubtful; see the notes after them.", "values": {"electron_frohlich_coupling": null, "electron_polaron_binding_meV": null, "electron_polaron_mass_m_e": null, "hole_frohlich_coupling": null, "hole_polaron_binding_meV": null, "hole_polaron_mass_m_e": null, "mean_longitudinal_polar_phonon_meV": null}, "structure": {"origin_choice": 2, "cell": {"a": 3.815, "b": 17.381, "c": 6.462}, "sites": [["Ca", "2a", 0.25, 0.25, 0.0327], ["Sn", "4e", 0.25, 0.6245, 0.4892], ["S", "2b", 0.25, 0.75, 0.303], ["S", "4e", 0.25, 0.066, 0.6835], ["S", "4e", 0.25, 0.6396, 0.8456]], "relaxed_in": "r²SCAN+rVV10", "starting_structure": "a calculated one from the Alexandria database"}, "ground_state": {"method": "r²SCAN+rVV10", "program": "dft", "energy_above_hull_meV_per_atom": 125, "magnetic_order": "none"}, "notes_on_the_results": {"notes": ["A polar vibration is so soft that the coupling depends on small errors in the forces. The lowest polar one lies at 27 cm⁻¹, and its kinetic energy is 59% S, 31% Sn and 11% Ca. Adding (2.5 meV)² to the square of each vibration's energy changes the coupling by more than our limit of 8%.", "ε∞ is 5.12 and ε₀ is 10.7, and 1/ε∞ − 1/ε₀, as a mean over directions, is 0.0995. The longitudinal polar modes that screen most lie between 9 and 51 meV. One mean stands for them only roughly. Of all this, only ε∞ counts as a value.", "Electrons, at Γ: the conductivity mass is 0.32, and α uses ⟨√m⟩² = 0.33. Summed over the polar modes, α is 1.54, and with a mean phonon of 23 meV the length √(ħ/2mω) is 22.4 Å. The polaron is bound by 35.7 meV, and its mass is 0.43. None of these numbers for the electrons counts as a value, since they rest on that soft vibration.", "Holes, at Γ: the conductivity mass is 0.84, and α uses ⟨√m⟩² = 1.2, over 3 bands. Summed over the polar modes, α is 2.82, and with a mean phonon of 23 meV the length √(ħ/2mω) is 11.6 Å. The polaron is bound by 68.3 meV, and its mass is 1.8. With the band's anisotropy, the coupling is taken to add to the polaron's mass as α = 3.56 would in a round band. The bands' mixing, which is left out, would make the polaron heavier. By direction and band, the masses run from about 0.35 to 4.4 or more, so one mass stands for them only roughly. None of these numbers for the holes counts as a value, since they rest on that soft vibration.", "The remaining notes are on the crystal's structure and ground state.", "Another structure of this formula, one from the Materials Project in space group Pbam, lies 48 meV per atom below the crystal."]}, "run_times": {"this_property": ["r²SCAN+rVV10 finite-difference Γ-point phonons with their ground state (16 atoms, 36 k-points): 1.9 min on 16 vCPUs (Intel Xeon).", "r²SCAN DFPT permittivity and Born charges with their ground state (16 atoms, 36 k-points, 180-point k-mesh for the density and further k-points of its own for the field's response): 2.1 min on 16 vCPUs (Intel Xeon).", "r²SCAN+rVV10 single point with band energies (16 atoms, 24 k-points, bands at 56 k-points): 10 s on 16 vCPUs (Intel Xeon).", "Together these used 68 vCPU-minutes."]}}